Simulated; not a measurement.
{"material": "amorphous Y₆₃Sc₂₁Zr₉Hf₇ oxynitride with 25% N", "nominal_atomic_percent": {"Hf": 2.91, "N": 14.6, "O": 43.81, "Sc": 8.73, "Y": 26.2, "Zr": 3.74}, "how_its_cells_were_made": "The learned potential PET-MAD-S 1.6 cooled 6 melts of about 100 atoms (starting temperature 3900 to 4200 K) at 86 to 270 K/ps, with its pressure corrected to DFT's, to 45% of their starting temperature, and then to 300 K in a few ps. VASP, in r²SCAN+rVV10 without spin, then relaxed each glass's atoms and volume at 0 K. Springs kept the hot anions from pairing. So fast a quench leaves more disorder than a real glass has, and the composition may really crystallise or unmix.", "cell": "Number 1 of 6. One cell's values scatter about the glass's.", "atoms_in_the_cell": {"Hf": 3, "N": 15, "O": 44, "Sc": 9, "Y": 26, "Zr": 4}, "structure": {"method": "A learned potential's quench, last relaxed in r²SCAN+rVV10 by our DFT code.", "cubic_cell_side_angstrom": 11.363, "positions_angstrom": {"Hf": [[3.87, 7.04, 5.62], [1.97, 5.94, 2.81], [8.04, 8.74, 9.18]], "N": [[6.41, 9.54, 8.26], [7.42, 6.28, 2.01], [2.33, 8.32, 9.5], [4.35, 6.64, 7.57], [9.75, 0.5, 6.2], [3.78, 2.88, 11.24], [0.02, 2.35, 4.48], [0.6, 9.33, 0.57], [9.61, 7.74, 10.25], [2.77, 5.61, 4.66], [0.17, 6.63, 3.55], [6.2, 0.7, 5.72], [8.88, 3.17, 11.36], [3.78, 10.7, 7.53], [4.47, 10.16, 10.61]], "O": [[11.0, 4.46, 6.44], [9.71, 4.46, 2.49], [3.58, 2.45, 4.13], [8.75, 6.11, 4.7], [10.7, 2.4, 8.4], [2.48, 8.08, 2.39], [6.76, 4.28, 9.11], [6.0, 3.25, 3.02], [4.8, 8.62, 4.72], [3.89, 5.39, 1.91], [5.25, 11.12, 2.17], [9.65, 8.45, 2.16], [5.6, 5.97, 5.03], [10.22, 11.25, 10.68], [2.03, 2.12, 7.29], [6.25, 4.73, 0.2], [7.58, 6.87, 8.28], [1.54, 4.01, 2.07], [0.74, 3.54, 10.94], [0.96, 6.29, 8.1], [6.47, 7.66, 10.78], [10.52, 7.64, 6.64], [3.87, 6.48, 10.8], [9.64, 5.11, 9.01], [8.19, 3.81, 6.7], [2.13, 8.16, 5.8], [0.77, 10.34, 8.13], [4.94, 3.55, 6.07], [5.37, 8.21, 2.1], [8.37, 2.19, 4.32], [2.39, 0.22, 1.88], [6.26, 1.28, 11.05], [11.26, 10.15, 4.47], [4.76, 2.11, 8.69], [1.38, 6.29, 0.58], [3.05, 11.16, 4.71], [2.53, 4.42, 9.36], [2.27, 0.73, 10.23], [7.61, 9.05, 5.13], [7.95, 10.05, 10.85], [11.0, 1.51, 1.75], [8.18, 0.36, 2.28], [7.98, 1.12, 8.51], [9.46, 9.54, 8.08]], "Sc": [[7.94, 1.61, 6.31], [2.89, 2.41, 9.2], [5.65, 3.14, 10.42], [10.74, 3.39, 1.05], [9.49, 6.48, 2.82], [4.55, 4.19, 4.18], [9.85, 9.17, 0.27], [2.81, 6.34, 8.86], [0.2, 2.36, 6.47]], "Y": [[3.75, 9.84, 3.13], [8.04, 5.92, 10.38], [5.92, 0.2, 9.02], [0.78, 6.34, 5.75], [5.98, 4.97, 7.16], [9.66, 3.92, 4.65], [8.64, 3.15, 9.0], [0.28, 4.35, 8.92], [10.17, 0.23, 8.44], [8.48, 0.92, 0.24], [4.96, 8.19, 9.24], [1.73, 10.23, 6.06], [6.75, 7.43, 3.92], [9.12, 5.96, 7.0], [5.8, 9.94, 6.18], [0.73, 0.22, 0.36], [4.02, 1.56, 6.15], [4.05, 0.74, 0.51], [6.22, 9.67, 0.73], [6.46, 1.2, 3.49], [0.34, 8.75, 2.87], [7.58, 4.06, 1.82], [9.54, 9.52, 5.86], [9.99, 0.74, 3.8], [11.35, 8.21, 8.73], [1.77, 2.04, 3.16]], "Zr": [[2.69, 10.37, 9.15], [5.44, 6.43, 0.99], [2.16, 8.05, 0.22], [2.61, 4.47, 0.21]]}}, "density": {"method": "The volume that VASP's r²SCAN+rVV10 gave after the learned potential's quench.", "known_error": "It was 4% from the measured density (root mean square) in 45 oxide glasses and dense films.", "g_per_cm3": 5.13}, "thermal_conductivity": {"method": "Calculated by the harmonic theory of Allen and Feldman, in r²SCAN+rVV10 without spin, by our plane-wave PAW DFT code. That relaxed the cell's atoms again at its volume, to 0.003 eV/Å, and found its force constants by perturbation theory, at 500 eV and Γ. They were interpolated to 4×4×4 wavevectors, with the long-ranged forces of the Born charges. A mode's diffusivity sums its couplings to the others by the heat flux, and we gave that sum's delta function a Gaussian's standard deviation of 1 meV, which is four spacings of the lower half of the modes. The modes have Bose–Einstein statistics, and the structure is frozen at every temperature. Anharmonicity, the long free paths of sound waves, any electrons' heat and a film's interfaces are left out.", "known_error": "It usually reads low, and it failed its check on films. For about 55 bulk oxide glasses at room temperature, it gave a median 0.8 of the measured value, and 0.65 to 1.1 for eight in ten. About a quarter of those were measured as diffusivities, which we multiplied by our own heat capacities. For 19 oxide and nitride films the median was 0.8 too, but that range was 0.5 to 1.6, and it predicted the changes between one laboratory's films no better than assuming none. In–Zn and In–Ga–Zn oxides read 0.45 to 0.75, and no oxide of Hf or Zr could be checked. Other temperatures are nearly unchecked, and the cold values can be much lower still, as Si₃N₄'s was at 100 K.", "cautions": ["Some of these results are doubtful; see the notes after them."], "at_300_k_w_per_m_k": 0.885, "along_x_y_and_z_at_300_k_w_per_m_k": [0.919, 0.904, 0.831], "by_temperature_w_per_m_k": {"100 K": 0.474, "150 K": 0.643, "200 K": 0.757, "250 K": 0.833, "300 K": 0.885, "400 K": 0.947, "500 K": 0.98, "600 K": 1.0}, "notes_on_the_results": {"cautions": ["In this cell, the Bragg reflections are near or over our limit for a glass, so there may be some crystalline order."]}}, "dielectric_response": {"method": "Perturbation theory in r²SCAN+rVV10 by our DFT code, on a shifted 2×2×2 mesh, with the ions' part from the harmonic modes at Γ. One soft mode can dominate that part in a cell.", "known_error": "These weren't themselves checked against measurements. In 356 oxide cells both constants were a median 2% above those of a method in VASP, whose static constant erred by about 25% against measured oxides. That one was 1.6 to 1.8 times too high for five of nine films with much La or Zr, and only 0.4 to 0.6 of the four highest measured constants, those of Nb₂O₅, SrTa₂O₆, LaLuO₃ and a bismuth borate.", "electronic_dielectric_constant": 4.72, "static_dielectric_constant": 20.2, "mean_born_charges_e": {"Hf": 4.52, "N": -3.1, "O": -2.55, "Sc": 3.47, "Y": 3.67, "Zr": 4.57}}, "notes_on_the_results": {"remarks": ["2 of the 6 melts showed Bragg peaks at first, and ended amorphous only when cooled again, faster."]}, "run_times": ["r²SCAN+rVV10 relaxation, perturbation theory with a field and Allen–Feldman sums in our DFT code (101 atoms): 672 s on 16 vCPUs (AMD EPYC)."]}